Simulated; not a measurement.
{"formula": "CuHg2F8", "space_group": "C2/m", "property": "band gap", "method": {"name": "HSE06, without phonons or spin–orbit coupling", "program": "dft", "known_error": "In our tests HSE06 left no gap in two magnets that are measured to have one of about 1 eV or more."}, "notes": ["The calculation keeps the crystal's symmetry, so it could miss a gap that needs orbitals or charges to order, or atoms to pair.", "The remaining notes are on the crystal's structure and ground state.", "Without a U, r²SCAN can turn an insulating oxide or halide with moments into a metal.", "r²SCAN can give a metal moments that are too large, or that the real one lacks, and can choose the wrong order."], "caution": "The crystal's structure or ground state is in some doubt; see the notes after the results.", "values": {"band_gap_eV": 0.0, "sizes_of_the_largest_moments_within_atomic_spheres_μB": {"Cu": 1.16, "F": 0.15}}, "structure": {"cell": {"a": 9.201, "b": 7.139, "c": 4.584, "beta": 108.95}, "sites": [["Cu", "2a", 0, 0, 0], ["Hg", "4i", 0.3352, 0, 0.6562], ["F", "4i", 0.1191, 0, 0.7555], ["F", "4i", 0.412, 0, 0.2061], ["F", "8j", 0.1321, 0.1796, 0.2503]], "relaxed_in": "r²SCAN", "starting_structure": "a calculated one from the Alexandria database"}, "ground_state": {"method": "r²SCAN", "program": "dft", "energy_above_hull_meV_per_atom": 26, "band_gap_eV": 0.0, "band_gap_with_spin_orbit_eV": 0.0, "magnetic_order": "antiferromagnetic", "kind_of_order_is_decided_in_this_method": false}, "notes_on_the_results": {"notes": ["The valence and conduction bands overlap, by at least 0.05 eV.", "The remaining notes are on the crystal's structure and ground state.", "The magnetic order is undecided, since the lowest states are too close to rank with confidence."]}, "run_times": {"this_property": ["HSE06 single point with band energies (22 atoms, 63 k-points, bands at 12 k-points, spin-polarised): 2.2 min on 16 vCPUs (AMD EPYC).", "HSE06 single point with band energies (22 atoms, 63 k-points, bands at 12 k-points, spin-polarised): 62 s on 32 vCPUs (AMD EPYC).", "PBEsol+U single point, 6 runs (22 atoms, 12 k-points, spin-polarised): 6 to 13 s each on 4 vCPUs, summing to 57 s.", "PBEsol+U search for the lowest filling of the orbitals (22 atoms, 12 k-points, spin-polarised, light settings): 9 s on 4 vCPUs (AMD EPYC).", "Together these used 73 vCPU-minutes."]}}